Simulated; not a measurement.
{"formula": "Ti3CO3", "space_group": "P2_1/m", "property": "surface energy and work function", "of": {"face": "(1 0 0)", "termination": "TiO2, with Ti at 1.29 Å beneath it as cut"}, "method": {"name": "r²SCAN on a slab", "program": "dft", "known_error": "In our r²SCAN tests, work functions were 0.2 eV too low on average and up to 0.7 (37 faces of 16 crystals), and five elements' mean surface energies within 21% of measurement; compounds' are untested."}, "notes": ["The surface stress is rough: in our test on one face of a metal, it went from 0.8 to 1.9 N/m with the mesh and the thickness.", "The cut breaks 16.2 Ti–O (2.16 Å) bonds per nm², for the two new faces together.", "The slab is bare and stoichiometric. A learned potential (PET-OMat) chose its cut and starting positions, from which r²SCAN relaxed it. A reconstruction may have been missed, and no other thickness was tried."], "values": {"surface_energy_J_per_m2": 1.28, "work_function_eV": 3.57, "tensile_surface_stress_averaged_over_directions_N_per_m": -0.7, "outer_atoms_move_out_from_slab_middle_A": {"O": {"least": -0.1, "greatest": 0.04}, "Ti": -0.14}}, "structure": {"cell": {"a": 6.024, "b": 2.991, "c": 8.278, "beta": 92.73}, "sites": [["Ti", "2e", 0.1118, 0.25, 0.3709], ["Ti", "2e", 0.1538, 0.25, 0.8836], ["Ti", "2e", 0.6292, 0.25, 0.3616], ["C", "2e", 0.1333, 0.25, 0.6322], ["O", "2e", 0.0857, 0.25, 0.1227], ["O", "2e", 0.6258, 0.25, 0.6178], ["O", "2e", 0.642, 0.25, 0.1231]], "relaxed_in": "r²SCAN", "starting_structure": "a calculated one from the Alexandria database", "slab": {"atoms": 28, "thickness_A": 12.0, "surface_cell": {"a": 2.99, "b": 8.28, "gamma": 90.0}}}, "ground_state": {"method": "r²SCAN", "program": "dft", "energy_above_hull_meV_per_atom": 27, "magnetic_order": "none"}, "run_times": {"this_property": ["The learned potential PET-OMat, first guess at the structure, which DFT may not use (14 atoms): 10 s on 4 vCPUs (AMD EPYC).", "The learned potential PET-OMat, screening and relaxations of candidate slabs, 3 runs (at most 112 atoms): from 40 s (1 face) to 3.0 min (15 faces) on 16 vCPUs, summing to 5.1 min.", "r²SCAN relaxation in a fixed cell, 3 runs (cell with vacuum): from 70 s (28 atoms, 65 k-points, 4 steps) to 4.2 min (42 atoms, 52 k-points, 7 steps) on 16 vCPUs, summing to 6.8 min.", "r²SCAN single point, 6 runs: from 13 s (14 atoms, 1,368 k-points) to 58 s (42 atoms, 114 k-points, cell with vacuum) on 16 vCPUs (AMD EPYC), summing to 3.0 min.", "Together these used 4.0 vCPU-hours.", "These runs were for 3 cuts of its faces together."]}}